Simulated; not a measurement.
{"formula": "Hf5Rh6In", "space_group": "Immm", "property": "Bader charges", "method": {"name": "r²SCAN, with Bader's analysis of the density", "program": "our DFT code", "known_error": "In our tests on over 100 crystals, our DFT code's and VASP's mean charges of an element differed by 0.01 e in the median, and by about 0.3 e at most, in perchlorates, where our DFT code's match a calculation with all the electrons."}, "notes": ["A Bader charge is not an oxidation state: in a salt it's usually smaller, and in an alloy it also counts how the atoms share the space.", "Our own script averages the atoms' charges, and gives any maximum of the density on a bond between two like atoms of a non-metal or metalloid to those atoms.", "Electrons between the atoms, as in an electride, count as an atom's unless the density has a maximum there.", "The values leave out spin–orbit coupling."], "structure": {"cell": {"a": 4.669, "b": 6.233, "c": 14.129}, "sites": [["Hf", "2a", 0, 0, 0], ["Hf", "4i", 0, 0, 0.3379], ["Hf", "4j", 0.5, 0, 0.1648], ["Rh", "4h", 0, 0.2612, 0.5], ["Rh", "8l", 0, 0.2474, 0.1745], ["In", "2d", 0.5, 0, 0.5]], "relaxed_in": "r²SCAN", "starting_structure": "a calculated one from the Alexandria database"}, "values": {"mean_charges_e": {"Hf": 1.67, "Rh": -1.44, "In": 0.29}, "mean_basin_volumes_Å3": {"Hf": 13.0, "Rh": 20.5, "In": 17.2}}, "ground_state": {"method": "r²SCAN", "program": "our DFT code", "energy_above_hull_meV_per_atom": 43, "magnetic_order": "none"}, "run_times": {"this_property": ["Our DFT code, r²SCAN single point with Bader charges (12 atoms, 432 k-points): 90 s on 4 vCPUs (Intel Xeon)."]}}